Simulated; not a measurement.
{"series": "The ions of MoCl₃₋ₙ(NH2)ₙ, in the gas", "what_changes": "the number of Cl ligands that NH2 replaces, n", "about": "These values are gathered from the members' own records, and the series may have further members that aren't given here. A pair of members is compared in the methods that have both. The methods disagree on it if two put it in opposite orders, each by more than any stated margin, and it's otherwise too close to tell if one is within that margin. Signs are counted likewise. A percentage is null where the mean size is within the margin. Agreement between methods doesn't show that they're right.", "quantities": [{"quantity": "the vertical ionisation energy, in eV", "methods_and_checks": ["Single points in PySCF, in a triple-zeta basis with diffuse functions (quadruple zeta for CCSD(T)), on ωB97X-D3(BJ) structures, with a shared spin–orbit shift and, unless the value is vertical, zero-point energy. A member may never have been made. The check that follows covers only the members that are marked as within it. On 24 measured vertical ionisation energies of transition metals' compounds (d⁰ and d¹⁰ halides and oxides, metallocenes and two carbonyls), ωB97M-V is off by a mean of 0.22 eV (2.3%), which passes the limit of 5% that was set beforehand, as do its trends."], "members": [{"member": "MoCl3", "ωB97M-V": 9.31, "PBE0-D3(BJ)": 9.18, "r²SCAN-D4": 8.9, "B2GP-PLYP-D3(BJ)": 9.03, "CCSD(T)": 9.13}, {"member": "MoCl2(NH2)", "ωB97M-V": 8.7, "PBE0-D3(BJ)": 8.58, "r²SCAN-D4": 8.33, "B2GP-PLYP-D3(BJ)": 8.48, "CCSD(T)": 8.56}, {"member": "Mo(NH2)3", "ωB97M-V": 8.08, "PBE0-D3(BJ)": 8.07, "r²SCAN-D4": 7.98, "B2GP-PLYP-D3(BJ)": 8.05, "CCSD(T)": 8.17}], "agreement": {"margin": 0.05, "all methods": {"on_each_member's_sign": {"agree": 3, "disagree": 0}, "on_each_pair's_order": {"agree": 3, "disagree": 0}}, "PBE0-D3(BJ) against ωB97M-V": {"on_each_member's_sign": {"agree": 3, "disagree": 0}, "on_each_pair's_order": {"agree": 3, "disagree": 0}, "mean_difference": -0.0867, "mean_absolute_difference_as_percent_of_the_mean_size": 1.0, "mean_absolute_difference_in_changes_between_members_as_percent_of_their_mean_size": 9.8}, "r²SCAN-D4 against ωB97M-V": {"on_each_member's_sign": {"agree": 3, "disagree": 0}, "on_each_pair's_order": {"agree": 3, "disagree": 0}, "mean_difference": -0.293, "mean_absolute_difference_as_percent_of_the_mean_size": 3.4, "mean_absolute_difference_in_changes_between_members_as_percent_of_their_mean_size": 25.2}, "B2GP-PLYP-D3(BJ) against ωB97M-V": {"on_each_member's_sign": {"agree": 3, "disagree": 0}, "on_each_pair's_order": {"agree": 3, "disagree": 0}, "mean_difference": -0.177, "mean_absolute_difference_as_percent_of_the_mean_size": 2.0, "mean_absolute_difference_in_changes_between_members_as_percent_of_their_mean_size": 20.3}, "CCSD(T) against ωB97M-V": {"on_each_member's_sign": {"agree": 3, "disagree": 0}, "on_each_pair's_order": {"agree": 3, "disagree": 0}, "mean_difference": -0.0767, "mean_absolute_difference_as_percent_of_the_mean_size": 1.6, "mean_absolute_difference_in_changes_between_members_as_percent_of_their_mean_size": 22.0}}}, {"quantity": "the adiabatic ionisation energy, in eV", "methods_and_checks": ["Single points in PySCF, in a triple-zeta basis with diffuse functions (quadruple zeta for CCSD(T)), on ωB97X-D3(BJ) structures, with a shared spin–orbit shift and, unless the value is vertical, zero-point energy. A member may never have been made. Each ion has the lowest form that any start reached. Other isomers weren't searched for, and may lie lower. The check that follows covers only the members that are marked as within it. On 23 measured adiabatic ionisation energies of transition metals' compounds (small oxides, carbonyls, Cp compounds and three monofluorides), ωB97M-V is off by a mean of 0.22 eV (2.9%), which passes the limit of 5% that was set beforehand, as do its trends."], "members": [{"member": "MoCl3", "ωB97M-V": 9.11, "PBE0-D3(BJ)": 8.98, "r²SCAN-D4": 8.77, "B2GP-PLYP-D3(BJ)": 8.86, "CCSD(T)": 8.98}, {"member": "MoCl2(NH2)", "ωB97M-V": 8.34, "PBE0-D3(BJ)": 8.25, "r²SCAN-D4": 8.08, "B2GP-PLYP-D3(BJ)": 8.2, "CCSD(T)": 8.28}, {"member": "Mo(NH2)3", "ωB97M-V": 6.74, "PBE0-D3(BJ)": 6.67, "r²SCAN-D4": 6.5, "B2GP-PLYP-D3(BJ)": 6.61, "CCSD(T)": 6.73}], "agreement": {"margin": 0.05, "all methods": {"on_each_member's_sign": {"agree": 3, "disagree": 0}, "on_each_pair's_order": {"agree": 3, "disagree": 0}}, "PBE0-D3(BJ) against ωB97M-V": {"on_each_member's_sign": {"agree": 3, "disagree": 0}, "on_each_pair's_order": {"agree": 3, "disagree": 0}, "mean_difference": -0.0967, "mean_absolute_difference_as_percent_of_the_mean_size": 1.2, "mean_absolute_difference_in_changes_between_members_as_percent_of_their_mean_size": 2.5}, "r²SCAN-D4 against ωB97M-V": {"on_each_member's_sign": {"agree": 3, "disagree": 0}, "on_each_pair's_order": {"agree": 3, "disagree": 0}, "mean_difference": -0.28, "mean_absolute_difference_as_percent_of_the_mean_size": 3.5, "mean_absolute_difference_in_changes_between_members_as_percent_of_their_mean_size": 4.2}, "B2GP-PLYP-D3(BJ) against ωB97M-V": {"on_each_member's_sign": {"agree": 3, "disagree": 0}, "on_each_pair's_order": {"agree": 3, "disagree": 0}, "mean_difference": -0.173, "mean_absolute_difference_as_percent_of_the_mean_size": 2.1, "mean_absolute_difference_in_changes_between_members_as_percent_of_their_mean_size": 5.1}, "CCSD(T) against ωB97M-V": {"on_each_member's_sign": {"agree": 3, "disagree": 0}, "on_each_pair's_order": {"agree": 3, "disagree": 0}, "mean_difference": -0.0667, "mean_absolute_difference_as_percent_of_the_mean_size": 0.8, "mean_absolute_difference_in_changes_between_members_as_percent_of_their_mean_size": 5.1}}}, {"quantity": "the adiabatic electron affinity, in eV", "methods_and_checks": ["Single points in PySCF, in a triple-zeta basis with diffuse functions (quadruple zeta for CCSD(T)), on ωB97X-D3(BJ) structures, with a shared spin–orbit shift and, unless the value is vertical, zero-point energy. A member may never have been made. Each ion has the lowest form that any start reached. Other isomers weren't searched for, and may lie lower. The check that follows covers only the members that are marked as within it. On 36 measured adiabatic electron affinities of transition metals' compounds (mostly oxides and carbonyls, with only two halides), ωB97M-V is off by a mean of 0.20 eV (9.8%), which passes the limit of 12% that was set beforehand, as do its trends."], "members": [{"member": "MoCl3", "ωB97M-V": 2.52, "PBE0-D3(BJ)": 2.4, "r²SCAN-D4": 2.31, "B2GP-PLYP-D3(BJ)": 2.39, "CCSD(T)": 2.48}, {"member": "MoCl2(NH2)", "ωB97M-V": 1.56, "PBE0-D3(BJ)": 1.45, "r²SCAN-D4": 1.42, "B2GP-PLYP-D3(BJ)": 1.45, "CCSD(T)": 1.52}, {"member": "Mo(NH2)3", "note": "In the reference determinant of CCSD(T), Mo(NH2)3⁻ is a mixture of spins (⟨S²⟩ is 2.49, against 2.00 for a pure triplet), which makes CCSD(T) and B2GP-PLYP-D3(BJ) less sure.", "ωB97M-V": 0.27, "PBE0-D3(BJ)": 0.19, "r²SCAN-D4": 0.25, "B2GP-PLYP-D3(BJ)": 0.15, "CCSD(T)": 0.38}], "agreement": {"margin": 0.05, "all methods": {"on_each_member's_sign": {"agree": 3, "disagree": 0}, "on_each_pair's_order": {"agree": 3, "disagree": 0}}, "PBE0-D3(BJ) against ωB97M-V": {"on_each_member's_sign": {"agree": 3, "disagree": 0}, "on_each_pair's_order": {"agree": 3, "disagree": 0}, "mean_difference": -0.103, "mean_absolute_difference_as_percent_of_the_mean_size": 7.1, "mean_absolute_difference_in_changes_between_members_as_percent_of_their_mean_size": 1.8}, "r²SCAN-D4 against ωB97M-V": {"on_each_member's_sign": {"agree": 3, "disagree": 0}, "on_each_pair's_order": {"agree": 3, "disagree": 0}, "mean_difference": -0.123, "mean_absolute_difference_as_percent_of_the_mean_size": 8.5, "mean_absolute_difference_in_changes_between_members_as_percent_of_their_mean_size": 8.4}, "B2GP-PLYP-D3(BJ) against ωB97M-V": {"on_each_member's_sign": {"agree": 3, "disagree": 0}, "on_each_pair's_order": {"agree": 3, "disagree": 0}, "mean_difference": -0.12, "mean_absolute_difference_as_percent_of_the_mean_size": 8.3, "mean_absolute_difference_in_changes_between_members_as_percent_of_their_mean_size": 0.9}, "CCSD(T) against ωB97M-V": {"on_each_member's_sign": {"agree": 3, "disagree": 0}, "on_each_pair's_order": {"agree": 3, "disagree": 0}, "mean_difference": 0.01, "mean_absolute_difference_as_percent_of_the_mean_size": 4.4, "mean_absolute_difference_in_changes_between_members_as_percent_of_their_mean_size": 6.7}}}, {"quantity": "the peak of the total cross section for ionisation by electrons, in Å²", "methods_and_checks": ["The binary-encounter-Bethe (BEB) model, on PySCF's Hartree–Fock orbitals with its threshold moved to DFT's ionisation energy, or on G₀W₀'s levels from ωB97X-D3(BJ). Both have core potentials beyond Ne. On 1 measured peak cross section of a transition metal's compound, BEB on Hartree–Fock's levels is off by 0.30 Å² (2.0%), but that is too few to judge."], "members": [{"member": "MoCl3", "BEB on Hartree–Fock's levels": 13.3, "BEB on G₀W₀'s levels": 15.2}, {"member": "MoCl2(NH2)", "BEB on Hartree–Fock's levels": 13.1, "BEB on G₀W₀'s levels": 15.3}, {"member": "Mo(NH2)3", "BEB on Hartree–Fock's levels": 13.0, "BEB on G₀W₀'s levels": 15.5}], "agreement": {"BEB on G₀W₀'s levels against BEB on Hartree–Fock's levels": {"on_each_member's_sign": {"agree": 3, "disagree": 0}, "on_each_pair's_order": {"agree": 0, "disagree": 3}, "mean_difference": 2.2, "mean_absolute_difference_as_percent_of_the_mean_size": 16.8, "mean_absolute_difference_in_changes_between_members_as_percent_of_their_mean_size": 200.0}}}, {"quantity": "the mean static electronic polarisability, in Å³", "methods_and_checks": ["ωB97M-V without its VV10 term, in PySCF, with all electrons in x2c-TZVPPall and diffuse functions. The polarisability is the electronic part alone, from the dipole in small static fields. The check that follows covers only the members that are marked as within it. On 16 measured polarisabilities (of hydrides, halides, three metallocenes and OsO4), ωB97M-V is off by a mean of 0.31 Å³ (3.6%), which passes the limit of 6% that was set beforehand, as do its trends."], "members": [{"member": "MoCl3", "ωB97M-V": 12.4}, {"member": "MoCl2(NH2)", "ωB97M-V": 11.8}, {"member": "Mo(NH2)3", "ωB97M-V": 11.0}]}]}